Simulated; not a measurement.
{"formula": "MnCr2GeS6", "space_group": "R3", "property": "magnetic ground state among collinear orders", "method": {"name": "r²SCAN", "program": "dft", "known_error": "On insulators without a U in our tests, it told rightly whether a magnet has a net moment or is an antiferromagnet in 124 of 135, missed measured ordered moments by 0.4 μB on average, and gave an order to 9 of 22 that really have none. Its competing phases and elements may have used any of our builds. Put on one zero, their energies agreed within 0.13 meV per atom in nine of ten, but about one magnetic run in fifty ended in another state."}, "notes": ["The moments are spins alone, and a site's is that within a sphere whose radius is about 0.4 of its atom's shortest bond.", "A label such as Cr1 counts that element's sites, in the structure's order."], "caution": "Some of these results are doubtful; see the notes after them.", "values": {"magnetic_order": "ferrimagnetic", "kind_of_order_is_decided_in_this_method": true, "net_moment_μB_per_formula_unit": 1.0, "magnetisation_T": 0.066, "site_moments_μB": {"Mn": -4.12, "Cr1": 2.59, "Cr2": 2.72, "S1": -0.08, "S2": -0.06}, "list_of_orders": [{"order": "the ground state's order (spins opposed in all of the Cr1–Mn pairs at 3.32 Å, all of the Cr2–Mn pairs at 3.59 Å, all of the Cr1–Mn pairs at 4.17 Å, none of the Cr1–Cr2 pairs at 4.47 Å and none at 4.51 Å)", "energy_meV_per_magnetic_atom": -48}, {"order": "spins opposed in all of the Cr1–Mn pairs at 3.32 Å, 2/3 of the Cr2–Mn pairs at 3.59 Å, 1/3 of the Cr1–Mn pairs at 4.17 Å, 1/3 of the Cr1–Cr2 pairs at 4.47 Å and 1/3 at 4.51 Å", "energy_meV_per_magnetic_atom": -33}, {"order": "spins opposed in all of the Cr1–Mn pairs at 3.32 Å, 1/3 of the Cr2–Mn pairs at 3.59 Å, 2/3 of the Cr1–Mn pairs at 4.17 Å, 2/3 of the Cr1–Cr2 pairs at 4.47 Å and 1/3 at 4.51 Å", "energy_meV_per_magnetic_atom": -27}, {"order": "parallel spins", "energy_meV_per_magnetic_atom": 0}]}, "structure": {"cell": {"a": 6.093, "c": 16.547}, "sites": [["Mn", "3a", 0, 0, 0], ["Cr", "3a", 0, 0, 0.197], ["Cr", "3a", 0, 0, 0.6993], ["Ge", "3a", 0, 0, 0.5057], ["S", "9b", 0.0404, 0.6852, 0.269], ["S", "9b", 0.0236, 0.3559, 0.7712]], "relaxed_in": "r²SCAN", "starting_structure": "a calculated one from the Alexandria database"}, "ground_state": {"method": "r²SCAN", "program": "dft", "energy_above_hull_meV_per_atom": 118}, "notes_on_the_results": {"notes": ["By their coarse meshes of k-points, the list's energies can be several meV off.", "Spins are opposed in all of the Cr1–Mn pairs at 3.26 Å and in all of the Cr2–Mn pairs at 3.56 Å.", "This is the lowest state found from 16 collinear starts. The list's distances and energies, per Mn or Cr atom, are from rougher runs with fewer k-points, on the structure relaxed from parallel spins. With the two compared states relaxed and with the full k-points, this state lies 54 meV per Mn or Cr atom below parallel spins. The list leaves out further states, from −27 up.", "Without a U, the gap in r²SCAN of a compound with moments on an open d shell can be several times too narrow."]}}